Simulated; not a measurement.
{"formula": "Ca2VO4Cl", "space_group": "Pbcm", "property": "point defect", "of": {"defect": "F on O's site", "site": ["O", "8e", 0.2107, 0.5651, 0.0286]}, "method": {"name": "HSE06 supercell at one k-point, with the atoms held where r²SCAN left them after a search in PBEsol, and corrected for its size", "program": "VASP 6.6.1, with our DFT code for the band gap and the permittivities, and pydefect 0.10.1 for the correction"}, "notes": ["Charges from +1 to −1 were calculated, in a supercell of 64 atoms whose images lie 9.5 Å apart. There, at one mean-value k-point, away from Γ, VASP relaxed eleven defect structures with PBEsol, and then, with r²SCAN, the best at each charge that the defect held. A relaxation stops, often at its first step in the second functional, once it is predicted to gain under 4 meV more in the first or 8 meV in the second, and that gain is counted. One that runs out of steps may have up to 50 meV left. The size correction (after Kumagai and Oba) uses a static permittivity of 8.7 to 11.1 by axis. Of two sites it is on the one that is lowest at a charge of +1, by 0.01 eV in PBEsol. Its other charges were started only there, and on another site its levels may differ.", "Only the nearest neighbours are listed, so longer bonds may be left out.", "In such a compound of V, HSE06's gap may be too wide as well as too narrow, and the levels' depths err with it.", "The remaining notes are on the crystal's structure and ground state.", "In our tests on thirteen oxides of pentavalent V, the gap in r²SCAN was from 13% narrower than the measured one to 30% wider, and more often wider."], "caution": "Some of these results are doubtful; see the notes after them.", "values": {"host_band_gap_eV": 4.93, "stable_charges": [1, 0], "transition_levels": [{"charges": "+1/0", "above_valence_band_eV": 2.83, "below_conduction_band_eV": 2.1}]}, "structure": {"cell": {"a": 6.291, "b": 7.13, "c": 11.036}, "sites": [["Ca", "4c", 0.1207, 0.25, 0], ["Ca", "4d", 0.3603, 0.528, 0.25], ["V", "4c", 0.6258, 0.25, 0], ["O", "8e", 0.2107, 0.5651, 0.0286], ["O", "8e", 0.464, 0.231, 0.624], ["Cl", "4d", 0.0146, 0.808, 0.25]], "relaxed_in": "r²SCAN", "starting_structure": "a measured one from the Crystallography Open Database"}, "ground_state": {"method": "r²SCAN", "program": "our DFT code", "energy_above_hull_meV_per_atom": 0, "magnetic_order": "none"}, "notes_on_the_results": {"notes": ["VASP then ran HSE06 on three of the defect's structures and on the perfect cell, with the atoms held. Those are the states that were stable in r²SCAN or might become so, and the hybrid hasn't tested any other charge. The valence-band top is the perfect cell's highest level, moved by r²SCAN's step from its k-point to the true top, and the gap of 4.9 eV is HSE06's by our DFT code.", "As the Fermi level rises through the gap, the defect's charge goes from +1 to 0. (+1/0) lies 2.83 eV above the valence-band top and 2.10 eV below the conduction-band bottom. No negative state was found to be stable in the gap (though the crossing (0/−1) lies only 0.46 eV inside the conduction band).", "Counting from the valence-band top, the study from r²SCAN's energies, in the same gap, has (+1/0) at 3.11 eV; (0/−1) at 4.90 eV.", "At a charge of +1, it has 1 V at 1.83 Å and 1 Ca at 2.36 Å, where O had 1 V at 1.70 Å and 1 Ca at 2.34 Å. At a charge of 0, with one unpaired electron and 96% of the atoms' spin on one V, it has 1 V at 1.93 Å and 2 Ca at 2.39 to 2.45 Å, where O had 1 V at 1.70 Å and 2 Ca at 2.34 to 2.49 Å.", "At a charge of −1, HSE06 leaves a force of 1.2 eV/Å, net of any in the perfect cell, on an atom of a localised state that misses being stable by 0.46 eV, so that state might gain up to some tenths of an eV by relaxing."], "on_the_method": {"known_error": "Twenty donors' levels were 0.13 eV from measured ones on average, but the eight deeper than 0.1 eV were 0.3 off and the worst 1.2."}}, "run_times": {"this_property": ["Our DFT code, r²SCAN single point (32 atoms, 24 k-points): 44 s on 4 vCPUs (Intel Xeon).", "Our DFT code, HSE06 single point with band energies (32 atoms, 12 k-points, bands at 1 k-point): 3.4 min on 16 vCPUs (Intel Xeon).", "Our DFT code, r²SCAN single point with band energies (32 atoms, 54 k-points, bands at 4 k-points): 11 s on 16 vCPUs (Intel Xeon).", "Our DFT code, r²SCAN DFPT Γ-point phonons, permittivity and Born charges with their ground state (32 atoms, 24 k-points, further k-points of its own for the field's response): 2.1 min on 16 vCPUs (Intel Xeon).", "pydefect, finite-size charge corrections, 12 runs: 2 to 3 s each on 4 vCPUs (AMD EPYC), summing to 29 s.", "Its runs, timed or not, include those on the perfect crystal, and the semilocal search for the defect's structures."]}}